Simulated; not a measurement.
{"formula": "Ce4AmO9", "space_group": "Imm2", "property": "band gap", "method": {"name": "HSE06, without phonons or spin–orbit coupling", "program": "our DFT code", "known_error": "We have no test on such magnets, and in our tests on four magnetic dioxides of actinides HSE06 missed the measured gap by 0.3 eV on average."}, "notes": ["The least direct gap is taken within one spin.", "With americium this gap may depend on the code: in our one test, of its diiodide, VASP's was 0.4 eV narrower than our DFT code's.", "HSE06 with spin–orbit coupling isn't set up here for magnets.", "Spin–orbit coupling, which is left out, splits a partly filled f shell, and may change this gap markedly.", "Coordinates of k are in the reciprocal axes of the conventional cell.", "The remaining notes are on the crystal's structure and ground state.", "One compound that might be among its lowest competing phases, Ce₅Am₁₁O₂₄ (structure by analogy, space group P1, with 40 atoms in its primitive cell), went uncalculated, so the energy above the hull may be too low.", "Nearly all the compounds of Am from which the hull is built are copies of like elements' compounds, so a missing competing phase is likelier than usual.", "A partly filled 5f shell has several states in r²SCAN, and a calculation can end in one that is up to 0.1 eV per atom above the lowest, with another gap and another ranking of the magnetic orders. In our tests against measurement, r²SCAN bound trivalent americium too weakly, by about 0.8 eV for each Am atom, and tetravalent by 0.4. So it can make americium divalent where it really isn't.", "The ground state's moments on americium are the spins alone, without the orbital moments that spin–orbit coupling brings. In trivalent americium, the usual kind, the orbital moment cancels the spin, so americium may really have no moment.", "r²SCAN+U can choose the wrong magnetic order, or give one to a crystal that really has none."], "caution": "The crystal's structure or ground state is in some doubt; see the notes after the results.", "values": {"band_gap_eV": 0.29, "gap_type": "indirect", "valence_top_at": "zone-boundary point k = (0.5, 0, 0.5)", "conduction_bottom_at": "zone-boundary point k = (0, 1, 0)", "least_direct_gap_eV": 0.38, "least_direct_gap_at": "zone-boundary point k = (0, 1, 0)", "band_gap_with_spin_orbit_eV": null, "sizes_of_the_largest_moments_within_atomic_spheres_μB": {"Am": 5.36, "Ce": 0.52}}, "structure": {"cell": {"a": 3.814, "b": 19.574, "c": 5.524}, "sites": [["Ce", "4d", 0, 0.199, 0], ["Ce", "4d", 0, 0.3931, 0.0066], ["Am", "2a", 0, 0, 0.9528], ["O", "2b", 0, 0.5, 0.2135], ["O", "4d", 0, 0.0861, 0.2453], ["O", "4d", 0, 0.104, 0.7436], ["O", "4d", 0, 0.2984, 0.2498], ["O", "4d", 0, 0.3025, 0.7532]], "relaxed_in": "r²SCAN+U (U = 1 eV on Ce)", "starting_structure": "a guess, made by putting other elements into another crystal's structure, with its cell estimated from like compounds, by learned potentials and a fit to DFT's volumes"}, "ground_state": {"method": "r²SCAN+U", "program": "our DFT code", "energy_above_hull_meV_per_atom": 25, "band_gap_eV": 0.0, "band_gap_with_spin_orbit_eV": 0.0, "magnetic_order": "ferromagnetic"}, "notes_on_the_results": {"notes": ["Both edges belong to the majority spin.", "The remaining notes are on the crystal's structure and ground state.", "Another structure of this formula, one built by analogy in space group I-4, lies 12 meV per atom below the crystal.", "In its magnetic order, a distortion strains the crystal by up to 0.2% and shifts atoms by up to 0.02 Å, which is averaged out in the structure that is given.", "r²SCAN puts the filled 5f levels of americium too high and the empty ones too low, which can close a gap, and then makes its magnetic order unreliable. Such salts are usually insulators, so the real crystal may well have a gap."]}, "run_times": {"this_property": ["Our DFT code, HSE06 single point with band energies, 3 runs (14 atoms, 100 k-points, spin-polarised): from 18 min (bands at 7 k-points) to 1.7 h (bands at 5 k-points) on 16 vCPUs (Intel Xeon), summing to 3.7 h.", "Our DFT code, PBEsol+U single point, 2 runs (14 atoms, 15 k-points, spin-polarised): 47 s to 1.8 min each on 4 vCPUs (Intel Xeon).", "Our DFT code, PBEsol+U search for the lowest filling of the orbitals (14 atoms, 15 k-points, spin-polarised, light settings): 4.9 min on 4 vCPUs (Intel Xeon).", "Together these used 60 vCPU-hours."]}}